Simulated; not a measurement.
{"formula": "La5AgSn3", "space_group": "P6_3/mcm", "property": "Mössbauer parameters", "of": {"nucleus": "119Sn"}, "method": {"name": "r²SCAN", "program": "dft", "known_error": "In our tests its isomer shifts missed 27 measured ones by 0.12 mm/s on average, and its splittings were typically a quarter off, and too large for tin(II)."}, "notes": ["The parameters are for atoms at rest. Velocities are for the γ ray of 23.87 keV. The splitting has the sign of eQVzz, for the excited level's tabulated quadrupole moment Q of −132 mb (Stone, IAEA, INDC(NDS)-0833, 2021).", "The hyperfine field rests on the calculated magnetic order, leaves out its orbital and dipolar parts, and isn't given as a value. At Sb in Pd₂MnSb it was 15% too large (Phys. Rev. C 13, OSTI 7362589).", "The isomer shift is against CaSnO₃ or SnO₂, from the density at the nucleus by a straight line that is fitted to the measured shifts of 27 sites. How well it ranks similar crystals hasn't been tested.", "Spin–orbit coupling is left out, which can move the gradients at and beside Sn. In our tests it moved some heavy elements' by next to nothing, and Bi's in Bi₂Se₃ by over half.", "The gradients are those of the magnetic state, whose order, uneven filling of the orbitals or slight distortion can give a site a gradient or an asymmetry that the structure's symmetry forbids.", "The remaining notes are on the crystal's structure and ground state.", "r²SCAN can give a metal moments that are too large, or that the real one lacks, and can choose the wrong order."], "structure": {"cell": {"a": 9.776, "c": 6.929}, "sites": [["La", "4d", "1/3", "2/3", 0], ["La", "6g", 0.2758, 0, 0.25], ["Ag", "2b", 0, 0, 0], ["Sn", "6g", 0.623, 0, 0.25]], "relaxed_in": "r²SCAN", "starting_structure": "a guess, made by putting other elements into another crystal's structure, and relaxing or resizing it with learned potentials"}, "values": {"sites": {"Sn": {"isomer_shift_mm_per_s": 1.89, "quadrupole_splitting_mm_per_s": -0.48, "Vzz_1e21_V_per_m2": 5.48, "asymmetry": 0.57, "Vzz_axis": "along c", "contact_hyperfine_field_T": null}}}, "ground_state": {"method": "r²SCAN", "program": "dft", "energy_above_hull_meV_per_atom": 17, "magnetic_order": "ferromagnetic"}, "notes_on_the_results": {"notes": ["At Sn the calculation gives a contact hyperfine field of −6.4 T, counted as positive along the crystal's net spin moment.", "By Löwdin's projections, Sn's valence shell holds 1.41 s and 3.17 p electrons, of which the p orbital along the axis of Vzz holds 1.04 electrons, and the two across it 1.06 each on average. These counts move charge from anions to cations, so they compare only between sites with like neighbours, and to about 0.03 electron. In our tests an imbalance of under 0.2 electron followed the gradient poorly. In a few test crystals an s electron was worth about +3.6 mm/s of shift, and a p electron −0.4."]}, "run_times": {"this_property": ["r²SCAN single point with electric field gradients, 2 runs (18 atoms, spin-polarised): 51 s (175 k-points) and 1.9 min (441 k-points) on 16 vCPUs (AMD EPYC).", "r²SCAN single point (18 atoms, 252 k-points, spin-polarised): 64 s on 16 vCPUs (AMD EPYC).", "Together these used 62 vCPU-minutes."]}}